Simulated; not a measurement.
{"formula": "Cr2TiO5", "space_group": "Cmcm", "property": "band gap", "method": {"name": "HSE06, without phonons or spin–orbit coupling", "program": "dft", "known_error": "In our tests on 44 magnetic insulators of 3d metals, HSE06 missed the measured gap, mostly an edge of absorption, by 0.7 eV on average, and was usually too wide."}, "notes": ["The least direct gap is taken within one spin.", "Excitations within a partly filled d shell can absorb light far below this gap.", "Coordinates of k are in the reciprocal axes of the conventional cell.", "The remaining notes are on the crystal's structure and ground state.", "r²SCAN+U can choose the wrong magnetic order, or give one to a crystal that really has none."], "values": {"band_gap_eV": 3.0, "gap_type": "between opposite spins", "valence_top_at": "zone-boundary point k = (0, 1, 0)", "conduction_bottom_at": "zone-boundary point k = (0, 1, 0)", "least_direct_gap_eV": 3.09, "least_direct_gap_at": "zone-boundary point k = (0, 1, 0)", "sizes_of_the_largest_moments_within_atomic_spheres_μB": {"Cr": 2.43}}, "structure": {"cell": {"a": 3.831, "b": 9.549, "c": 9.668}, "sites": [["Cr", "8f", 0, 0.1431, 0.0583], ["Ti", "4c", 0, 0.8094, 0.25], ["O", "4c", 0, 0.2436, 0.25], ["O", "8f", 0, 0.0501, 0.6199], ["O", "8f", 0, 0.314, 0.5685]], "relaxed_in": "r²SCAN+U (U = 1 eV on Cr and 1.4 eV on Ti)", "starting_structure": "a calculated one from the Open Quantum Materials Database"}, "ground_state": {"method": "r²SCAN+U", "program": "dft", "energy_above_hull_meV_per_atom": 43, "band_gap_eV": 1.84, "magnetic_order": "ferromagnetic"}, "notes_on_the_results": {"notes": ["The valence top is in the majority spin, and the conduction bottom in the other.", "The remaining notes are on the crystal's structure and ground state.", "The gap depends on the magnetic order: on the k-points of the final runs in r²SCAN+U, an order with opposed spins at +3.7 meV per Cr has a gap about 0.3 eV wider than the given order's."]}, "run_times": {"this_property": ["HSE06 single point with band energies (16 atoms, 81 k-points, bands at 7 k-points, spin-polarised): 30 s on 16 vCPUs (AMD EPYC)."]}}